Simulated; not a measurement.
{"formula": "Mn12P7", "space_group": "P-6", "property": "electric field gradients and quadrupole couplings", "method": {"name": "r²SCAN", "program": "dft", "known_error": "In our tests on 74 crystals, none a known magnet or with a U, 83 quadrupole couplings lay typically 10% from the measured ones, but small ones can be far off, and in four salts with nearly degenerate d orbitals Fe's Mössbauer splittings were mostly 1.6 to 3 times too large."}, "notes": ["The gradients are for atoms at rest. Vzz is the tensor's principal value of largest size. A coupling is the size of eQVzz/h, for the isotope's tabulated quadrupole moment Q (Stone, IAEA, INDC(NDS)-0833, 2021). A site's number counts its element's sites in the structure's order.", "The remaining notes are on the crystal's structure and ground state.", "r²SCAN can give a metal moments that are too large, or that the real one lacks, and can choose the wrong order.", "r²SCAN's large moments on Mn made several metals' volumes over 5% too large in our tests."], "caution": "Some of these results are doubtful; see the notes after them.", "values": {"sites": {"Mn1": {"Vzz_1e21_V_per_m2": -1.4, "asymmetry": 0.47, "Vzz_axis": "at right angles to c", "isotope": "55Mn", "quadrupole_coupling_size_MHz": 11.1, "highest_NQR_line_MHz": 3.22}, "Mn2": {"Vzz_1e21_V_per_m2": -1.82, "asymmetry": 0.01, "Vzz_axis": "at right angles to c", "isotope": "55Mn", "quadrupole_coupling_size_MHz": 14.5, "highest_NQR_line_MHz": 4.35}, "Mn3": {"Vzz_1e21_V_per_m2": 3.08, "asymmetry": 0.38, "Vzz_axis": "at right angles to c", "isotope": "55Mn", "quadrupole_coupling_size_MHz": 24.5, "highest_NQR_line_MHz": 7.17}, "Mn4": {"Vzz_1e21_V_per_m2": -4.71, "asymmetry": 0.07, "Vzz_axis": "at right angles to c (towards a neighbouring P)", "isotope": "55Mn", "quadrupole_coupling_size_MHz": 37.5, "highest_NQR_line_MHz": 11.3}, "P1": {"Vzz_1e21_V_per_m2": 2.21, "asymmetry": 0.21}, "P2": {"Vzz_1e21_V_per_m2": 1.71, "asymmetry": 0.9}, "P3": {"Vzz_1e21_V_per_m2": -2.05, "asymmetry": 0.3}}}, "structure": {"cell": {"a": 8.977, "c": 3.298}, "sites": [["Mn", "3j", 0.0092, 0.258, 0], ["Mn", "3j", 0.133, 0.6294, 0], ["Mn", "3k", 0.2139, 0.205, 0.5], ["Mn", "3k", 0.5219, 0.1348, 0.5], ["P", "1a", 0, 0, 0], ["P", "3j", 0.4397, 0.2796, 0], ["P", "3k", 0.1594, 0.452, 0.5]], "relaxed_in": "r²SCAN", "starting_structure": "a guess, made by putting other elements into another crystal's structure, and relaxing or resizing it with learned potentials"}, "ground_state": {"method": "r²SCAN", "program": "dft", "energy_above_hull_meV_per_atom": 16, "magnetic_order": "antiferromagnetic", "kind_of_order_is_decided_in_this_method": false}, "notes_on_the_results": {"notes": ["By Löwdin's projections, Mn2's d orbitals hold 5.97 electrons, and dxy + dx²−y² − (dxz + dyz)/2 − dz² is −0.08, with z along the axis of Vzz; Mn3's d orbitals hold 5.76 electrons, and dxy + dx²−y² − (dxz + dyz)/2 − dz² is +0.11, with z along the axis of Vzz; Mn4's d orbitals hold 5.90 electrons, and dxy + dx²−y² − (dxz + dyz)/2 − dz² is −0.16, with z along the axis of Vzz. These counts move charge from anions to cations, so they compare only between sites with like neighbours, and to about 0.03 electron. A positive imbalance makes Vzz more positive, but uneven p orbitals, which aren't counted, often outweigh it.", "At P1, P2 and P3, a coarser mesh of k-points may change the gradient by up to a quarter, or by 0.04 × 10²¹ V/m² where it is small.", "The gradients are those of the magnetic state, whose order, uneven filling of the orbitals or slight distortion can give a site a gradient or an asymmetry that the structure's symmetry forbids. Where it makes a site's atoms differ, the largest is given. Vzz runs from −1.40 to −0.93 at Mn1, from −1.82 to +1.03 at Mn2, from +2.76 to +3.08 at Mn3, from −4.71 to −4.32 at Mn4, from −1.48 to +1.71 at P2 and from −2.05 to +1.99 at P3. An NQR line leaves out the hyperfine field of that order, which would split it.", "Where the asymmetry is near 1, Vzz's sign and axis say little.", "The remaining notes are on the crystal's structure and ground state.", "The magnetic order is undecided, since the lowest states are too close to rank with confidence.", "In its magnetic order, a distortion strains the crystal by up to 0.3% and shifts atoms by up to 0.04 Å, which is averaged out in the structure that is given."]}, "run_times": {"this_property": ["r²SCAN single point with electric field gradients, 2 runs (38 atoms, spin-polarised): 6.5 min (108 k-points) and 11 min (216 k-points) on 16 vCPUs (AMD EPYC).", "r²SCAN single point (38 atoms, 270 k-points, spin-polarised): 16 min on 16 vCPUs (AMD EPYC).", "Together these used 9.0 vCPU-hours."]}}